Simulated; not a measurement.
{"formula": "Mo3S4", "space_group": "R-3", "property": "electron–phonon coupling and superconductivity", "method": {"name": "Harmonic phonons and their coupling to the electrons by linear response in r²SCAN, without spin–orbit coupling, and then the isotropic Eliashberg equations, with an assumed μ* of 0.13, the conventional value (arXiv:cond-mat/9604124), which we take at the phonons' root mean square energy", "program": "dft", "known_error": "In our tests on 39 superconductors it gave 0.3 to 5.5 times the measured transition temperature, and typically 1.3 times, on 20 its λ was typically 1.5 times the value inferred from experiment, and a few metals that hardly superconduct, or don't, got transitions of up to 12 K."}, "notes": ["The mesh of phonons stands for a supercell 13 Å wide. The electrons' smearing of 0.4 eV, with which the phonons were calculated, can hide a weak charge-density wave. For the sums over the Fermi surface, the phonons and their coupling were interpolated onto a much denser mesh.", "Our own script gets the gap at 0 K, which is Δ and not 2Δ, from the isotropic transition by Mitrović's fit, the coherence length from that gap, and the penetration depth from λ and the plasma energy, as means over directions for a crystal without defects."], "caution": "Some of these results are doubtful; see the notes after them.", "values": {"electron_phonon_coupling_lambda": 1.32, "lambda_by_the_element_that_moves": {"Mo": 0.84, "S": 0.48}, "three_lowest_branches_share_of_lambda_percent": 25, "most_strongly_coupled_share_of_the_zone_that_gives_half_of_lambda_percent": 43, "superconducting_temperature_K": 16, "superconducting_temperature_at_other_mu_star_K": {"0.10": 19, "0.16": 14}, "superconducting_temperature_anisotropic_K": 16, "superconducting_temperature_by_mcmillans_formula_K": 16, "superconducting_temperature_by_allen_and_dynes_formula_K": 17, "superconducting_gap_meV": 3.0, "gap_spread_percent": 18, "london_penetration_depth_nm": 180, "coherence_length_nm": 5.6, "sommerfeld_coefficient_with_phonon_enhancement_mJ_per_K2_per_mol_of_formula_units": 23, "states_of_both_spins_at_fermi_level_per_eV_per_atom": 0.61, "plasma_energy_eV": 1.7, "root_mean_square_fermi_speed_1e6_m_per_s": 0.18, "coupling_weighted_logarithmic_mean_phonon_energy_meV": 15, "coupling_weighted_root_mean_square_phonon_energy_meV": 20, "lambda_times_mean_square_phonon_energy_meV2": 560, "phonon_energy_below_which_half_of_lambda_lies_meV": 15, "highest_phonon_energy_meV": 50}, "measured": ["Measured: Sommerfeld coefficient 2 mJ/(K²·mol of atoms) (Chevrel, heat capacity).", "Measured: superconducting temperature 1.8 K (PbMo6S8 type).", "Measured: superconducting temperature 1.85 K (Mo6PbS8 type)."], "structure": {"cell": {"a": 9.243, "c": 10.955}, "sites": [["Mo", "18f", 0.0137, 0.1743, 0.3896], ["S", "6c", 0, 0, 0.2206], ["S", "18f", 0.019, 0.3785, 0.2476]], "relaxed_in": "r²SCAN", "starting_structure": "a measured one from the Crystallography Open Database"}, "ground_state": {"method": "r²SCAN", "program": "dft", "energy_above_hull_meV_per_atom": 51, "magnetic_order": "none"}, "notes_on_the_results": {"notes": ["The density of states is averaged over much less than 0.1 eV, and a mean over that range differs from it.", "The anisotropic transition temperature is from equations that let the gap vary over the Fermi surface, and follow the density of states away from the Fermi level. At a quarter of that temperature, the middle 90% of the states at the Fermi level have gaps of 2.62 to 3.15 meV, a spread of 18% of their mean.", "With an eighth of the points on the mesh for the Fermi surface, λ comes out 3% lower, and the transition 0.7 K lower. The density of states on the mesh for the Fermi surface is 5% above the converged one, so λ is probably about as much too high. The figure that is given for the states at the Fermi level is the converged one, and not the mesh's. There were 2 runs, in which the phonons' mesh, the k-points and the Fermi surface's mesh stood for supercells of the following widths. At 13, 39 and 91 Å, the Fermi surface wasn't well resolved, and λ was 1.38. The run at 13, 39 and 129 Å gave this result. The phonons' own mesh wasn't refined.", "Its λ is over 1.3, and one so large is often overstated. In our test, three compounds with one got about two to four times the λ that measurements give.", "The remaining notes are on the crystal's structure and ground state.", "Only estimates put some other structures of this formula higher, so one may still be lower. They rest on stored DFT results in the DFT code's r²SCAN+rVV10, shifted by a fit to the scale of the DFT code's r²SCAN. Only the shift depends on structures that a learned potential relaxed."]}, "run_times": {"this_property": ["r²SCAN single point, 2 runs (14 atoms): 5 s (54 k-points) and 10 s (324 k-points) on 4 vCPUs.", "r²SCAN relaxation (14 atoms, 128 k-points, 4 steps): 6 s on 16 vCPUs (AMD EPYC).", "r²SCAN DFPT electron–phonon coupling with its ground state, Boltzmann resistivity and Eliashberg equations, 2 runs (14 atoms, 6×6×6 k-mesh, 2×2×2 q-mesh): 65 min (20×20×20 fine k- and q-mesh) and 90 min (14×14×14 fine k- and q-mesh) on 60 vCPUs (AMD EPYC).", "Together these used 155 vCPU-hours."]}}